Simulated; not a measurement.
{"formula": "RbKSiSe2S", "space_group": "C2/m", "property": "band gap", "method": {"name": "HSE06, without phonons or spin–orbit coupling, but for the values that name the coupling", "program": "dft", "known_error": "In our tests on 150 semiconductors to which it gave 1 to 4 eV, HSE06 missed the measured gap by 0.3 eV on average, and was up to about 1 eV too narrow in ionic ones."}, "notes": ["Coordinates of k are in the reciprocal axes of the conventional cell."], "values": {"band_gap_eV": 3.46, "gap_type": "direct", "valence_top_at": "zone-boundary point k = (1, 0, −0.5)", "conduction_bottom_at": "zone-boundary point k = (1, 0, −0.5)", "least_direct_gap_eV": 3.46, "band_gap_with_spin_orbit_eV": 3.45}, "structure": {"cell": {"a": 13.51, "b": 6.873, "c": 9.571, "beta": 124.58}, "sites": [["Rb", "4i", 0.0825, 0, 0.3592], ["K", "4i", 0.3094, 0, 0.1891], ["Si", "4i", 0.3882, 0, 0.8262], ["Se", "4i", 0.2088, 0, 0.7848], ["Se", "4i", 0.3923, 0, 0.5975], ["S", "4g", 0, 0.264, 0]], "relaxed_in": "r²SCAN+rVV10", "starting_structure": "a calculated one from the Open Quantum Materials Database"}, "ground_state": {"method": "r²SCAN+rVV10", "program": "dft", "energy_above_hull_meV_per_atom": 6, "band_gap_eV": 2.82, "magnetic_order": "none"}, "notes_on_the_results": {"notes": ["The gap with spin–orbit coupling is HSE06's, less the 0.01 eV that the coupling takes from the gap in r²SCAN on this structure."]}, "run_times": {"this_property": ["HSE06 single point with band energies (12 atoms, 30 k-points, bands at 5 k-points): 30 s on 16 vCPUs (Intel Xeon).", "r²SCAN single point, 2 runs (12 atoms): 13 s (30 k-points) and 18 s (108 k-points) on 4 vCPUs (Intel Xeon).", "r²SCAN single point with band energies (12 atoms, 30 k-points, bands at 62 k-points): 13 s on 16 vCPUs (Intel Xeon).", "r²SCAN single point with band energies (12 atoms, 30 k-points, bands at 10 k-points): 11 s on 4 vCPUs (Intel Xeon).", "r²SCAN+SOC single point with band energies (12 atoms, 30 k-points, with a search for the band edges over many further k-points): 52 s on 16 vCPUs (Intel Xeon).", "Together these used 28 vCPU-minutes.", "Of these, the runs added for a study of the band edges with spin–orbit coupling (methods run: r²SCAN, r²SCAN+SOC) used 20 vCPU-minutes.", "A calculation may also rest on runs that weren't added for it."]}}